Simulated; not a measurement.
{"formula": "AlTa7N8", "space_group": "Fm-3m", "property": "surface energy and work function", "of": {"face": "(3 3 1)", "terminations": ["half a plane of Ta, with 2 N at 0.37 Å beneath it as cut", "half a plane of Ta, with 2 N at 0.37 Å beneath it as cut"]}, "method": {"name": "r²SCAN on a slab", "program": "dft", "known_error": "In our r²SCAN tests, work functions were 0.2 eV too low on average and up to 0.7 (37 faces of 16 crystals), and five elements' mean surface energies within 21% of measurement; compounds' are untested."}, "notes": ["The surface stress is rough: in our test on one face of a metal, it went from 0.8 to 1.9 N/m with the mesh and the thickness.", "The cut leaves half of one plane on each side, and a face that ends in a whole plane can have very different values.", "The slab's two sides end in the same planes, but their atoms may lie differently, so its energy and stress are their means, and any pair of numbers has one for each.", "The slab is bare and stoichiometric. A learned potential (PET-OMat) chose its cut and starting positions, from which r²SCAN relaxed it, with its middle held. A reconstruction may have been missed, and no other thickness was tried.", "The values leave out spin–orbit coupling."], "caution": "Some of these results are doubtful; see the notes after them.", "structure": {"cell": {"a": 8.722}, "sites": [["Al", "4a", 0, 0, 0], ["Ta", "4b", 0.5, 0.5, 0.5], ["Ta", "24d", 0, 0.25, 0.25], ["N", "8c", 0.25, 0.25, 0.25], ["N", "24e", 0.2285, 0, 0]], "relaxed_in": "r²SCAN", "starting_structure": "an ordered model of a disordered alloy, made by putting other elements into a structure from the Materials Project or the Crystallography Open Database and relaxing it with the learned potential PET-OMat", "slab": {"atoms": 96, "thickness_A": 12.0, "surface_cell": {"a": 6.17, "b": 13.79, "gamma": 77.1}}}, "values": {"mean_surface_energy_J_per_m2": 1.95, "work_function_eV": [4.2, 4.37], "mean_tensile_surface_stress_averaged_over_directions_N_per_m": 1.4, "outer_atoms_move_out_from_slab_middle_A": [{"Ta": -0.27}, {"Ta": -0.18}]}, "ground_state": {"method": "r²SCAN", "program": "dft", "energy_above_hull_meV_per_atom": 373, "magnetic_order": "none"}, "notes_on_the_results": {"notes": ["Relaxing forms new Al–N bonds of 2.01 Å in place of severed ones.", "It moves Al atoms by up to 2.9 Å, so the values are of a face that has rearranged, and may no longer end as it was cut.", "Relaxed in a learned potential, the crystal itself gains a little by distorting, which may have lowered this surface energy by up to 0.16 J/m².", "The cut breaks 32.6 Ta–Ta (3.08 Å), 29.0 Ta–N (2.18 to 2.37 Å), 10.9 Al–Ta (3.08 Å) and 4.8 Al–N (1.99 Å) bonds per nm², for the two new faces together.", "Another cut of this face gives 1.95 J/m², as the mean of its two sides."]}, "run_times": {"this_property": ["The learned potential PET-OMat, first guess at the structure, which DFT may not use (16 atoms): 7 s on 4 vCPUs (Intel Xeon).", "The learned potential PET-OMat, screening and relaxations of candidate slabs, 4 runs (at most 112 atoms): from 45 s (1 face) to 3.0 min (7 faces) on 16 vCPUs, summing to 6.0 min.", "r²SCAN relaxation in a fixed cell, 5 runs (cell with vacuum): from 2.6 min (64 atoms, 30 k-points, 12 steps) to 15 min (96 atoms, 18 k-points, 27 steps) on 16 vCPUs, summing to 30 min.", "r²SCAN single point, 7 runs: from 54 s (16 atoms, 1,188 k-points) to 4.2 min (96 atoms, 36 k-points, cell with vacuum) on 16 vCPUs, summing to 17 min.", "r²SCAN single point (16 atoms, 1,386 k-points): 2.3 min on 4 vCPUs (AMD EPYC).", "Together these used 14 vCPU-hours.", "These runs were for 5 cuts of its faces together."]}}